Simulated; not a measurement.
{"formula": "KBr", "space_group": "Fm-3m", "property": "the electronic and static permittivities, Born charges and optical vibrations at Γ", "method": {"name": "the dielectric response, starting from the crystal as relaxed in PBE", "program": "our DFT code", "run_in": "PBE", "as_run": ["Our DFT code calculated the response to a field and the vibrations at Γ by perturbation theory in PBE, for the relaxed crystal."], "by_quantity": ["birefringence: PBE, of the electrons alone, at long wavelengths; in size", "refractive index: PBE, of the electrons alone, at long wavelengths"], "in_general": "Perturbation theory gives the electronic permittivity and, except in most magnets, the Born charges. Where it can't take the ground state's functional, another stands in. Harmonic vibrations give the ions' part. Against measurements, r²SCAN's electronic permittivity was typically 5% off (HSE06's 2%), at worst 31% high or 66% low, and the top frequency 3%. Across 120 crystals, r²SCAN's static permittivity was typically 4% off below 20, and 21% above. Our DFT code gives the electrons' response and force constants. A repeat uses VASP. Our own scripts take slopes where runs give only forces or Berry phases, impose symmetry and sum rules, find the modes, and apply Gonze and Lee's formulas."}, "notes": ["Our DFT code calculated the response to a field and the vibrations at Γ by perturbation theory in PBE, for the relaxed crystal."], "values": {"electronic_permittivity": 2.5, "static_permittivity": 5.7, "refractive_index": 1.581, "birefringence": 0, "lowest_optical_vibration_at_Γ_in_cm⁻¹": 100, "highest_vibration_at_Γ_without_the_longitudinal_shift_in_cm⁻¹": 100, "highest_vibration_at_Γ_with_the_longitudinal_shift_in_cm⁻¹": 151}, "structure": {"cell": {"a": 6.705}, "sites": [["K", "4a", 0, 0, 0], ["Br", "4b", 0.5, 0.5, 0.5]], "relaxed_in": "PBE", "starting_structure": "a measured one from the Crystallography Open Database"}, "notes_on_the_results": {"notes": ["Electronic permittivity ε∞, with the ions held: 2.50. Well below the gap and above the vibrations, the mean gives a refractive index of 1.581.", "Born charges in e, as means over directions: K +1.14, Br −1.14.", "Static permittivity, with the ions free and the cell held: 5.68. The ions' part comes from the vibration at 100 cm⁻¹, whose kinetic energy is 67% K and 33% Br.", "Optical vibrations at Γ, without the longitudinal shift, in cm⁻¹: 100* (×3). Those marked * are infrared-active. With the field that a long polar wave brings, the highest frequency in any direction is 151 cm⁻¹."]}, "run_times": {"this_calculation": ["Our DFT code, PBE DFPT Γ-point phonons, permittivity and Born charges with their ground state (2 atoms, 5×5×5 k-mesh, 6×6×6 k-mesh for the field's response in a reduced basis): 7 s on 4 vCPUs (Intel Xeon)."]}}